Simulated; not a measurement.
{"series": "Ions by the loss of OH from MCl(OH), in the gas", "what_changes": "the central atom, M", "about": "These values are gathered from the members' own records, and the series may have further members that aren't given here. A pair of members is compared in the methods that have both. The methods disagree on it if two put it in opposite orders, each by more than any stated margin, and it's otherwise too close to tell if one is within that margin. Signs are counted likewise. A percentage is null where the mean size is within the margin. Agreement between methods doesn't show that they're right.", "quantities": [{"quantity": "the threshold at 0 K of dissociative attachment, with the electron on what is lost, in eV", "methods_and_checks": ["A threshold is the least energy that an electron has to bring for the parts at rest, with no barrier or resonance calculated, and a negative one means that the step gives out energy. Single points in PySCF, in a triple-zeta basis with diffuse functions (quadruple zeta for CCSD(T)), on ωB97X-D3(BJ) structures, with a shared spin–orbit shift and, unless the value is vertical, zero-point energy. A member may never have been made. Each ion has the lowest form that any start reached. Other isomers weren't searched for, and may lie lower. Thresholds of attachment aren't checked against measurements."], "members": [{"member": "e⁻ + MgCl(OH) → MgCl + OH⁻", "ωB97M-V": 2.95, "PBE0-D3(BJ)": 2.79, "r²SCAN-D4": 2.83, "B2GP-PLYP-D3(BJ)": 2.84, "CCSD(T)": 2.94}, {"member": "e⁻ + TiCl(OH) → TiCl + OH⁻", "ωB97M-V": 3.53, "PBE0-D3(BJ)": 3.53, "r²SCAN-D4": 3.56, "B2GP-PLYP-D3(BJ)": 3.61, "CCSD(T)": 3.71}, {"member": "e⁻ + ZrCl(OH) → ZrCl + OH⁻", "note": "The singlet of ZrCl(OH) lies too close to its triplet to be sure of its spin. The doublet of ZrCl lies too close to its quartet to be sure of its spin.", "ωB97M-V": 3.96, "PBE0-D3(BJ)": 3.93, "r²SCAN-D4": 3.9, "B2GP-PLYP-D3(BJ)": 4.05, "CCSD(T)": 4.07}, {"member": "e⁻ + HfCl(OH) → HfCl + OH⁻", "note": "In the reference determinant of B2GP-PLYP-D3(BJ), HfCl is a mixture of spins (⟨S²⟩ is 0.90, against 0.75 for a pure doublet), which makes B2GP-PLYP-D3(BJ) less sure.", "ωB97M-V": 4.06, "PBE0-D3(BJ)": 4.02, "r²SCAN-D4": 4.17, "B2GP-PLYP-D3(BJ)": 4.1, "CCSD(T)": 4.04}, {"member": "e⁻ + TaCl(OH) → TaCl + OH⁻", "note": "The methods disagree on the spin of TaCl(OH): the doublet is lower in ωB97M-V, by up to 0.12 eV. The relaxed TaCl(OH) is taken as the quartet in every method. The methods disagree on the spin of TaCl: the quintet is lower in PBE0-D3(BJ) and r²SCAN-D4, by up to 0.22 eV. The relaxed TaCl is taken as the triplet in every method. Its own record has more doubts.", "ωB97M-V": 3.71, "PBE0-D3(BJ)": 4.13, "r²SCAN-D4": 4.26, "B2GP-PLYP-D3(BJ)": 3.94, "CCSD(T)": 3.78}, {"member": "e⁻ + MoCl(OH) → MoCl + OH⁻", "ωB97M-V": 2.33, "PBE0-D3(BJ)": 2.35, "r²SCAN-D4": 2.39, "B2GP-PLYP-D3(BJ)": 2.35, "CCSD(T)": 2.31}, {"member": "e⁻ + WCl(OH) → WCl + OH⁻", "note": "The methods disagree on the spin of WCl(OH): the quintet is lower in PBE0-D3(BJ) and r²SCAN-D4, by up to 0.24 eV. The relaxed WCl(OH) is taken as the triplet in every method. The methods disagree on the spin of WCl(OH): the singlet is lower in r²SCAN-D4, by up to 0.13 eV. The relaxed WCl(OH) is taken as the triplet in every method.", "ωB97M-V": 3.58, "PBE0-D3(BJ)": 3.15, "r²SCAN-D4": 3.03, "B2GP-PLYP-D3(BJ)": 3.53, "CCSD(T)": 3.33}, {"member": "e⁻ + RuCl(OH) → RuCl + OH⁻", "ωB97M-V": 1.92, "PBE0-D3(BJ)": 2.16, "r²SCAN-D4": 2.35, "B2GP-PLYP-D3(BJ)": 2.04, "CCSD(T)": 2.15}, {"member": "e⁻ + CoCl(OH) → CoCl + OH⁻", "note": "In the reference determinant of CCSD(T), CoCl is a mixture of spins (⟨S²⟩ is 2.62, against 2.00 for a pure triplet), which makes CCSD(T) and B2GP-PLYP-D3(BJ) less sure. In B2GP-PLYP-D3(BJ), CoCl slid away from the electronic state that it started in.", "ωB97M-V": 2.34, "PBE0-D3(BJ)": 2.48, "r²SCAN-D4": 2.56, "B2GP-PLYP-D3(BJ)": 2.79, "CCSD(T)": 2.63}, {"member": "e⁻ + RhCl(OH) → RhCl + OH⁻", "ωB97M-V": 1.21, "PBE0-D3(BJ)": 1.4, "r²SCAN-D4": 1.59, "B2GP-PLYP-D3(BJ)": 1.21, "CCSD(T)": 1.3}, {"member": "e⁻ + IrCl(OH) → IrCl + OH⁻", "ωB97M-V": 2.07, "PBE0-D3(BJ)": 2.22, "r²SCAN-D4": 2.37, "B2GP-PLYP-D3(BJ)": 2.06, "CCSD(T)": 2.09}, {"member": "e⁻ + NiCl(OH) → NiCl + OH⁻", "note": "In the reference determinant of B2GP-PLYP-D3(BJ), NiCl is a mixture of spins (⟨S²⟩ is 1.59, against 0.75 for a pure doublet), which makes B2GP-PLYP-D3(BJ) less sure. In ωB97M-V and B2GP-PLYP-D3(BJ), NiCl slid away from the electronic state that it started in.", "ωB97M-V": 1.93, "PBE0-D3(BJ)": 2.16, "r²SCAN-D4": 2.48, "B2GP-PLYP-D3(BJ)": 2.5, "CCSD(T)": 2.16}, {"member": "e⁻ + CuCl(OH) → CuCl + OH⁻", "note": "The double hybrid lies 0.67 eV outside the other functionals' range for this value. Either side may be wrong, as where one determinant describes a species badly.", "ωB97M-V": 0.75, "PBE0-D3(BJ)": 1.01, "r²SCAN-D4": 1.43, "B2GP-PLYP-D3(BJ)": 0.08, "CCSD(T)": 0.7}, {"member": "e⁻ + ZnCl(OH) → ZnCl + OH⁻", "ωB97M-V": 2.42, "PBE0-D3(BJ)": 2.39, "r²SCAN-D4": 2.41, "B2GP-PLYP-D3(BJ)": 2.37, "CCSD(T)": 2.51}, {"member": "e⁻ + BCl(OH) → BCl + OH⁻", "ωB97M-V": 2.82, "PBE0-D3(BJ)": 3.25, "r²SCAN-D4": 3.31, "B2GP-PLYP-D3(BJ)": 2.96, "CCSD(T)": 2.7}, {"member": "e⁻ + AlCl(OH) → AlCl + OH⁻", "ωB97M-V": 1.5, "PBE0-D3(BJ)": 1.82, "r²SCAN-D4": 2.01, "B2GP-PLYP-D3(BJ)": 1.68, "CCSD(T)": 1.62}, {"member": "e⁻ + GaCl(OH) → GaCl + OH⁻", "ωB97M-V": 0.27, "PBE0-D3(BJ)": 0.46, "r²SCAN-D4": 0.57, "B2GP-PLYP-D3(BJ)": 0.34, "CCSD(T)": 0.28}, {"member": "e⁻ + InCl(OH) → InCl + OH⁻", "ωB97M-V": -0.09, "PBE0-D3(BJ)": 0.02, "r²SCAN-D4": 0.13, "B2GP-PLYP-D3(BJ)": -0.19, "CCSD(T)": -0.19}, {"member": "e⁻ + SiCl(OH) → SiCl + OH⁻", "ωB97M-V": 3.67, "PBE0-D3(BJ)": 3.55, "r²SCAN-D4": 3.54, "B2GP-PLYP-D3(BJ)": 3.52, "CCSD(T)": 3.53}, {"member": "e⁻ + GeCl(OH) → GeCl + OH⁻", "ωB97M-V": 2.73, "PBE0-D3(BJ)": 2.75, "r²SCAN-D4": 2.77, "B2GP-PLYP-D3(BJ)": 2.72, "CCSD(T)": 2.7}, {"member": "e⁻ + SnCl(OH) → SnCl + OH⁻", "ωB97M-V": 2.27, "PBE0-D3(BJ)": 2.3, "r²SCAN-D4": 2.34, "B2GP-PLYP-D3(BJ)": 2.26, "CCSD(T)": 2.26}], "agreement": {"margin": 0.05, "all methods": {"on_each_member's_sign": {"agree": 20, "disagree": 1}, "on_each_pair's_order": {"agree": 181, "disagree": 13, "too_close_to_tell": 16}}, "PBE0-D3(BJ) against ωB97M-V": {"on_each_member's_sign": {"agree": 20, "disagree": 0, "too_close_to_tell": 1}, "on_each_pair's_order": {"agree": 197, "disagree": 5, "too_close_to_tell": 8}, "mean_difference": 0.0924, "mean_absolute_difference_as_percent_of_the_mean_size": 7.1, "mean_absolute_difference_in_changes_between_members_as_percent_of_their_mean_size": 16.7}, "r²SCAN-D4 against ωB97M-V": {"on_each_member's_sign": {"agree": 20, "disagree": 1}, "on_each_pair's_order": {"agree": 188, "disagree": 9, "too_close_to_tell": 13}, "mean_difference": 0.194, "mean_absolute_difference_as_percent_of_the_mean_size": 11.6, "mean_absolute_difference_in_changes_between_members_as_percent_of_their_mean_size": 24.7}, "B2GP-PLYP-D3(BJ) against ωB97M-V": {"on_each_member's_sign": {"agree": 21, "disagree": 0}, "on_each_pair's_order": {"agree": 192, "disagree": 9, "too_close_to_tell": 9}, "mean_difference": 0.0395, "mean_absolute_difference_as_percent_of_the_mean_size": 6.3, "mean_absolute_difference_in_changes_between_members_as_percent_of_their_mean_size": 17.7}, "CCSD(T) against ωB97M-V": {"on_each_member's_sign": {"agree": 21, "disagree": 0}, "on_each_pair's_order": {"agree": 199, "disagree": 4, "too_close_to_tell": 7}, "mean_difference": 0.0329, "mean_absolute_difference_as_percent_of_the_mean_size": 4.4, "mean_absolute_difference_in_changes_between_members_as_percent_of_their_mean_size": 11.3}}}, {"quantity": "the threshold at 0 K of dissociative ionisation, in eV", "methods_and_checks": ["A threshold is the least energy that an electron has to bring for the parts at rest, with no barrier or resonance calculated, and a negative one means that the step gives out energy. Single points in PySCF, in a triple-zeta basis with diffuse functions (quadruple zeta for CCSD(T)), on ωB97X-D3(BJ) structures, with a shared spin–orbit shift and, unless the value is vertical, zero-point energy. A member may never have been made. Each ion has the lowest form that any start reached. Other isomers weren't searched for, and may lie lower. The check that follows covers only the members that are marked as within it. On 16 measured thresholds of dissociative ionisation (of halomethanes, three hydrides and three carbonyls), ωB97M-V is off by a mean of 0.25 eV (2.1%), which passes the limit of 3% that was set beforehand, as do its trends."], "members": [{"member": "e⁻ + MgCl(OH) → MgCl⁺ + OH + 2 e⁻", "ωB97M-V": 12.28, "PBE0-D3(BJ)": 12.2, "r²SCAN-D4": 12.23, "B2GP-PLYP-D3(BJ)": 12.34, "CCSD(T)": 12.42}, {"member": "e⁻ + TiCl(OH) → TiCl⁺ + OH + 2 e⁻", "ωB97M-V": 12.15, "PBE0-D3(BJ)": 12.17, "r²SCAN-D4": 12.35, "B2GP-PLYP-D3(BJ)": 12.3, "CCSD(T)": 12.49}, {"member": "e⁻ + ZrCl(OH) → ZrCl⁺ + OH + 2 e⁻", "note": "The singlet of ZrCl(OH) lies too close to its triplet to be sure of its spin.", "ωB97M-V": 12.19, "PBE0-D3(BJ)": 12.13, "r²SCAN-D4": 12.18, "B2GP-PLYP-D3(BJ)": 12.24, "CCSD(T)": 12.32}, {"member": "e⁻ + HfCl(OH) → HfCl⁺ + OH + 2 e⁻", "note": "In ωB97M-V, HfCl⁺ is a mixture of spins (⟨S²⟩ is 0.39, against 0.00 for a pure singlet), and no energy is corrected for that.", "ωB97M-V": 12.75, "PBE0-D3(BJ)": 12.52, "r²SCAN-D4": 12.61, "B2GP-PLYP-D3(BJ)": 12.81, "CCSD(T)": 12.89}, {"member": "e⁻ + TaCl(OH) → TaCl⁺ + OH + 2 e⁻", "note": "The methods disagree on the spin of TaCl(OH): the doublet is lower in ωB97M-V, by up to 0.12 eV. The relaxed TaCl(OH) is taken as the quartet in every method.", "ωB97M-V": 13.03, "PBE0-D3(BJ)": 12.98, "r²SCAN-D4": 13.04, "B2GP-PLYP-D3(BJ)": 13.1, "CCSD(T)": 13.11}, {"member": "e⁻ + MoCl(OH) → MoCl⁺ + OH + 2 e⁻", "ωB97M-V": 12.02, "PBE0-D3(BJ)": 12.07, "r²SCAN-D4": 12.31, "B2GP-PLYP-D3(BJ)": 12.12, "CCSD(T)": 12.23}, {"member": "e⁻ + WCl(OH) → WCl⁺ + OH + 2 e⁻", "note": "The methods disagree on the spin of WCl(OH): the quintet is lower in PBE0-D3(BJ) and r²SCAN-D4, by up to 0.24 eV. The relaxed WCl(OH) is taken as the triplet in every method. The methods disagree on the spin of WCl(OH): the singlet is lower in r²SCAN-D4, by up to 0.13 eV. The relaxed WCl(OH) is taken as the triplet in every method.", "ωB97M-V": 13.2, "PBE0-D3(BJ)": 12.71, "r²SCAN-D4": 12.63, "B2GP-PLYP-D3(BJ)": 13.11, "CCSD(T)": 13.02}, {"member": "e⁻ + RuCl(OH) → RuCl⁺ + OH + 2 e⁻", "ωB97M-V": 11.93, "PBE0-D3(BJ)": 11.89, "r²SCAN-D4": 12.02, "B2GP-PLYP-D3(BJ)": 11.95, "CCSD(T)": 12.05}, {"member": "e⁻ + CoCl(OH) → CoCl⁺ + OH + 2 e⁻", "ωB97M-V": 12.79, "PBE0-D3(BJ)": 12.65, "r²SCAN-D4": 12.87, "B2GP-PLYP-D3(BJ)": 12.79, "CCSD(T)": 12.95}, {"member": "e⁻ + RhCl(OH) → RhCl⁺ + OH + 2 e⁻", "ωB97M-V": 11.93, "PBE0-D3(BJ)": 11.89, "r²SCAN-D4": 11.98, "B2GP-PLYP-D3(BJ)": 11.99, "CCSD(T)": 12.03}, {"member": "e⁻ + IrCl(OH) → IrCl⁺ + OH + 2 e⁻", "ωB97M-V": 12.8, "PBE0-D3(BJ)": 12.77, "r²SCAN-D4": 13.03, "B2GP-PLYP-D3(BJ)": 12.89, "CCSD(T)": 12.89}, {"member": "e⁻ + NiCl(OH) → NiCl⁺ + OH + 2 e⁻", "ωB97M-V": 12.85, "PBE0-D3(BJ)": 12.79, "r²SCAN-D4": 12.91, "B2GP-PLYP-D3(BJ)": 12.94, "CCSD(T)": 13.11}, {"member": "e⁻ + CuCl(OH) → CuCl⁺ + OH + 2 e⁻", "ωB97M-V": 12.5, "PBE0-D3(BJ)": 12.54, "r²SCAN-D4": 12.87, "B2GP-PLYP-D3(BJ)": 11.94, "CCSD(T)": 12.61}, {"member": "e⁻ + ZnCl(OH) → ZnCl⁺ + OH + 2 e⁻", "ωB97M-V": 13.0, "PBE0-D3(BJ)": 12.94, "r²SCAN-D4": 13.15, "B2GP-PLYP-D3(BJ)": 13.03, "CCSD(T)": 13.16}, {"member": "e⁻ + BCl(OH) → BCl⁺ + OH + 2 e⁻", "ωB97M-V": 14.46, "PBE0-D3(BJ)": 14.53, "r²SCAN-D4": 14.47, "B2GP-PLYP-D3(BJ)": 14.44, "CCSD(T)": 14.47}, {"member": "e⁻ + AlCl(OH) → AlCl⁺ + OH + 2 e⁻", "ωB97M-V": 12.49, "PBE0-D3(BJ)": 12.53, "r²SCAN-D4": 12.6, "B2GP-PLYP-D3(BJ)": 12.56, "CCSD(T)": 12.65}, {"member": "e⁻ + GaCl(OH) → GaCl⁺ + OH + 2 e⁻", "ωB97M-V": 11.9, "PBE0-D3(BJ)": 11.85, "r²SCAN-D4": 12.02, "B2GP-PLYP-D3(BJ)": 11.92, "CCSD(T)": 12.0}, {"member": "e⁻ + SiCl(OH) → SiCl⁺ + OH + 2 e⁻", "ωB97M-V": 12.49, "PBE0-D3(BJ)": 12.57, "r²SCAN-D4": 12.63, "B2GP-PLYP-D3(BJ)": 12.54, "CCSD(T)": 12.61}, {"member": "e⁻ + GeCl(OH) → GeCl⁺ + OH + 2 e⁻", "ωB97M-V": 11.75, "PBE0-D3(BJ)": 11.75, "r²SCAN-D4": 11.87, "B2GP-PLYP-D3(BJ)": 11.79, "CCSD(T)": 11.86}, {"member": "e⁻ + SnCl(OH) → SnCl⁺ + OH + 2 e⁻", "ωB97M-V": 11.13, "PBE0-D3(BJ)": 11.07, "r²SCAN-D4": 11.19, "B2GP-PLYP-D3(BJ)": 11.13, "CCSD(T)": 11.2}], "agreement": {"margin": 0.05, "all methods": {"on_each_member's_sign": {"agree": 20, "disagree": 0}, "on_each_pair's_order": {"agree": 148, "disagree": 19, "too_close_to_tell": 23}}, "PBE0-D3(BJ) against ωB97M-V": {"on_each_member's_sign": {"agree": 20, "disagree": 0}, "on_each_pair's_order": {"agree": 170, "disagree": 4, "too_close_to_tell": 16}, "mean_difference": -0.0545, "mean_absolute_difference_as_percent_of_the_mean_size": 0.7, "mean_absolute_difference_in_changes_between_members_as_percent_of_their_mean_size": 15.8}, "r²SCAN-D4 against ωB97M-V": {"on_each_member's_sign": {"agree": 20, "disagree": 0}, "on_each_pair's_order": {"agree": 157, "disagree": 10, "too_close_to_tell": 23}, "mean_difference": 0.066, "mean_absolute_difference_as_percent_of_the_mean_size": 1.1, "mean_absolute_difference_in_changes_between_members_as_percent_of_their_mean_size": 24.9}, "B2GP-PLYP-D3(BJ) against ωB97M-V": {"on_each_member's_sign": {"agree": 20, "disagree": 0}, "on_each_pair's_order": {"agree": 169, "disagree": 4, "too_close_to_tell": 17}, "mean_difference": 0.0145, "mean_absolute_difference_as_percent_of_the_mean_size": 0.7, "mean_absolute_difference_in_changes_between_members_as_percent_of_their_mean_size": 14.8}, "CCSD(T) against ωB97M-V": {"on_each_member's_sign": {"agree": 20, "disagree": 0}, "on_each_pair's_order": {"agree": 172, "disagree": 4, "too_close_to_tell": 14}, "mean_difference": 0.121, "mean_absolute_difference_as_percent_of_the_mean_size": 1.1, "mean_absolute_difference_in_changes_between_members_as_percent_of_their_mean_size": 13.3}}}, {"quantity": "the threshold at 0 K of dissociative attachment, with the electron on what remains, in eV", "methods_and_checks": ["A threshold is the least energy that an electron has to bring for the parts at rest, with no barrier or resonance calculated, and a negative one means that the step gives out energy. Single points in PySCF, in a triple-zeta basis with diffuse functions (quadruple zeta for CCSD(T)), on ωB97X-D3(BJ) structures, with a shared spin–orbit shift and, unless the value is vertical, zero-point energy. A member may never have been made. Each ion has the lowest form that any start reached. Other isomers weren't searched for, and may lie lower. Thresholds of attachment aren't checked against measurements."], "members": [{"member": "e⁻ + MgCl(OH) → MgCl⁻ + OH", "ωB97M-V": 3.04, "PBE0-D3(BJ)": 2.86, "r²SCAN-D4": 3.06, "B2GP-PLYP-D3(BJ)": 3.11, "CCSD(T)": 3.13}, {"member": "e⁻ + TiCl(OH) → TiCl⁻ + OH", "ωB97M-V": 4.07, "PBE0-D3(BJ)": 4.13, "r²SCAN-D4": 4.29, "B2GP-PLYP-D3(BJ)": 4.21, "CCSD(T)": 4.2}, {"member": "e⁻ + ZrCl(OH) → ZrCl⁻ + OH", "note": "The singlet of ZrCl(OH) lies too close to its triplet to be sure of its spin. In the reference determinant of B2GP-PLYP-D3(BJ), ZrCl⁻ is a mixture of spins (⟨S²⟩ is 2.22, against 2.00 for a pure triplet), which makes B2GP-PLYP-D3(BJ) less sure.", "ωB97M-V": 4.54, "PBE0-D3(BJ)": 4.56, "r²SCAN-D4": 4.61, "B2GP-PLYP-D3(BJ)": 4.71, "CCSD(T)": 4.55}, {"member": "e⁻ + HfCl(OH) → HfCl⁻ + OH", "ωB97M-V": 5.44, "PBE0-D3(BJ)": 5.09, "r²SCAN-D4": 5.19, "B2GP-PLYP-D3(BJ)": 5.48, "CCSD(T)": 5.44}, {"member": "e⁻ + TaCl(OH) → TaCl⁻ + OH", "note": "The methods disagree on the spin of TaCl(OH): the doublet is lower in ωB97M-V, by up to 0.12 eV. The relaxed TaCl(OH) is taken as the quartet in every method. The spin–orbit shift, which is only rough for a transition metal's ions, is 0.35 eV for this value.", "ωB97M-V": 4.29, "PBE0-D3(BJ)": 4.48, "r²SCAN-D4": 4.61, "B2GP-PLYP-D3(BJ)": 4.52, "CCSD(T)": 4.41}, {"member": "e⁻ + MoCl(OH) → MoCl⁻ + OH", "note": "The quintet of MoCl⁻ lies too close to its septet to be sure of its spin.", "ωB97M-V": 2.91, "PBE0-D3(BJ)": 2.79, "r²SCAN-D4": 2.83, "B2GP-PLYP-D3(BJ)": 3.01, "CCSD(T)": 2.86}, {"member": "e⁻ + WCl(OH) → WCl⁻ + OH", "note": "The methods disagree on the spin of WCl(OH): the quintet is lower in PBE0-D3(BJ) and r²SCAN-D4, by up to 0.24 eV. The relaxed WCl(OH) is taken as the triplet in every method. The methods disagree on the spin of WCl(OH): the singlet is lower in r²SCAN-D4, by up to 0.13 eV. The relaxed WCl(OH) is taken as the triplet in every method.", "ωB97M-V": 3.6, "PBE0-D3(BJ)": 3.38, "r²SCAN-D4": 3.36, "B2GP-PLYP-D3(BJ)": 3.72, "CCSD(T)": 3.43}, {"member": "e⁻ + RuCl(OH) → RuCl⁻ + OH", "ωB97M-V": 2.39, "PBE0-D3(BJ)": 2.41, "r²SCAN-D4": 2.46, "B2GP-PLYP-D3(BJ)": 2.38, "CCSD(T)": 2.36}, {"member": "e⁻ + CoCl(OH) → CoCl⁻ + OH", "ωB97M-V": 2.68, "PBE0-D3(BJ)": 2.6, "r²SCAN-D4": 2.6, "B2GP-PLYP-D3(BJ)": 2.82, "CCSD(T)": 2.83}, {"member": "e⁻ + RhCl(OH) → RhCl⁻ + OH", "note": "In ωB97M-V, RhCl⁻ is a mixture of spins (⟨S²⟩ is 1.00, against 0.75 for a pure doublet), and no energy is corrected for that.", "ωB97M-V": 1.4, "PBE0-D3(BJ)": 1.48, "r²SCAN-D4": 1.56, "B2GP-PLYP-D3(BJ)": 1.53, "CCSD(T)": 1.5}, {"member": "e⁻ + IrCl(OH) → IrCl⁻ + OH", "note": "The doublet of IrCl⁻ lies too close to its quartet to be sure of its spin.", "ωB97M-V": 2.02, "PBE0-D3(BJ)": 1.96, "r²SCAN-D4": 2.04, "B2GP-PLYP-D3(BJ)": 1.93, "CCSD(T)": 1.87}, {"member": "e⁻ + NiCl(OH) → NiCl⁻ + OH", "note": "The methods disagree on the spin of NiCl⁻: the singlet is lower in B2GP-PLYP-D3(BJ), by up to 0.49 eV. The relaxed NiCl⁻ is taken as the triplet in every method.", "ωB97M-V": 2.3, "PBE0-D3(BJ)": 2.3, "r²SCAN-D4": 2.46, "B2GP-PLYP-D3(BJ)": 2.56, "CCSD(T)": 2.54}, {"member": "e⁻ + CuCl(OH) → CuCl⁻ + OH", "note": "The double hybrid lies 0.68 eV outside the other functionals' range for this value. Either side may be wrong, as where one determinant describes a species badly.", "ωB97M-V": 1.18, "PBE0-D3(BJ)": 1.2, "r²SCAN-D4": 1.48, "B2GP-PLYP-D3(BJ)": 0.5, "CCSD(T)": 1.15}, {"member": "e⁻ + ZnCl(OH) → ZnCl⁻ + OH", "ωB97M-V": 1.97, "PBE0-D3(BJ)": 1.91, "r²SCAN-D4": 1.97, "B2GP-PLYP-D3(BJ)": 2.01, "CCSD(T)": 2.14}, {"member": "e⁻ + BCl(OH) → BCl⁻ + OH", "ωB97M-V": 4.65, "PBE0-D3(BJ)": 4.71, "r²SCAN-D4": 4.72, "B2GP-PLYP-D3(BJ)": 4.77, "CCSD(T)": 4.6}, {"member": "e⁻ + AlCl(OH) → AlCl⁻ + OH", "ωB97M-V": 3.2, "PBE0-D3(BJ)": 3.12, "r²SCAN-D4": 3.3, "B2GP-PLYP-D3(BJ)": 3.33, "CCSD(T)": 3.26}, {"member": "e⁻ + GaCl(OH) → GaCl⁻ + OH", "ωB97M-V": 1.82, "PBE0-D3(BJ)": 1.77, "r²SCAN-D4": 1.86, "B2GP-PLYP-D3(BJ)": 1.91, "CCSD(T)": 1.88}, {"member": "e⁻ + SiCl(OH) → SiCl⁻ + OH", "ωB97M-V": 4.26, "PBE0-D3(BJ)": 3.82, "r²SCAN-D4": 3.78, "B2GP-PLYP-D3(BJ)": 4.1, "CCSD(T)": 4.08}, {"member": "e⁻ + GeCl(OH) → GeCl⁻ + OH", "ωB97M-V": 3.22, "PBE0-D3(BJ)": 3.01, "r²SCAN-D4": 2.99, "B2GP-PLYP-D3(BJ)": 3.21, "CCSD(T)": 3.19}, {"member": "e⁻ + SnCl(OH) → SnCl⁻ + OH", "ωB97M-V": 2.68, "PBE0-D3(BJ)": 2.5, "r²SCAN-D4": 2.51, "B2GP-PLYP-D3(BJ)": 2.7, "CCSD(T)": 2.68}], "agreement": {"margin": 0.05, "all methods": {"on_each_member's_sign": {"agree": 20, "disagree": 0}, "on_each_pair's_order": {"agree": 177, "disagree": 4, "too_close_to_tell": 9}}, "PBE0-D3(BJ) against ωB97M-V": {"on_each_member's_sign": {"agree": 20, "disagree": 0}, "on_each_pair's_order": {"agree": 185, "disagree": 1, "too_close_to_tell": 4}, "mean_difference": -0.079, "mean_absolute_difference_as_percent_of_the_mean_size": 4.0, "mean_absolute_difference_in_changes_between_members_as_percent_of_their_mean_size": 12.5}, "r²SCAN-D4 against ωB97M-V": {"on_each_member's_sign": {"agree": 20, "disagree": 0}, "on_each_pair's_order": {"agree": 180, "disagree": 2, "too_close_to_tell": 8}, "mean_difference": 0.001, "mean_absolute_difference_as_percent_of_the_mean_size": 5.0, "mean_absolute_difference_in_changes_between_members_as_percent_of_their_mean_size": 16.6}, "B2GP-PLYP-D3(BJ) against ωB97M-V": {"on_each_member's_sign": {"agree": 20, "disagree": 0}, "on_each_pair's_order": {"agree": 183, "disagree": 2, "too_close_to_tell": 5}, "mean_difference": 0.0425, "mean_absolute_difference_as_percent_of_the_mean_size": 4.5, "mean_absolute_difference_in_changes_between_members_as_percent_of_their_mean_size": 13.1}, "CCSD(T) against ωB97M-V": {"on_each_member's_sign": {"agree": 20, "disagree": 0}, "on_each_pair's_order": {"agree": 181, "disagree": 2, "too_close_to_tell": 7}, "mean_difference": 0.022, "mean_absolute_difference_as_percent_of_the_mean_size": 3.0, "mean_absolute_difference_in_changes_between_members_as_percent_of_their_mean_size": 9.6}}}]}